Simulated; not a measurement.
{"formula": "Rh3PtB", "space_group": "C2/m", "property": "orbital make-up of the electronic states", "method": {"name": "r²SCAN, with Löwdin's projections of the states", "program": "our DFT code", "known_error": "In our tests on 61 crystals, our DFT code and VASP agreed within 0.05 eV on a centre and 1 point on a share nine times in ten, but another choice of orbitals often changes a share by 10 to 60% of itself, and typically moves a centre by 0.1 eV, or by 0.3 for an early metal's d and 0.7 for a metal's p."}, "notes": ["Our DFT code projects the states on free atoms' orbitals, made orthogonal by Löwdin's method, and our own script averages over energy, so counts and shares are approximate.", "A shell's centre is the mean energy of the middle 80% of its filled states, over all its element's atoms, and its marks are the means around their 10% and 90% points. Its count includes its share of the bonds, so a formally empty shell has one too.", "Energies are from the Fermi level, and states are counted down to −12 eV, or −17 for B 2p. A shell may have gaps between its marks, so its centre is a mean and needn't be a level. Weight in a distant band can pull a mark far out, and the centre too.", "Densities of states are of both spins, and are converged to about 5%, except beside narrow peaks and in dips. Those at the Fermi level are averaged over about 0.1 eV, so beside a steep edge they take in its tail.", "The rest of the states lies in shells that aren't named, such as most elements' outer s, or in no orbital, as between the atoms. Most metals' empty p shells aren't projected on, so their neighbours' counts and shares take in part of that weight.", "These states are calculated without spin–orbit coupling, which would split Pt 5d.", "The remaining notes are on the crystal's structure and ground state.", "The magnetic orders were compared without spin–orbit coupling, which is strong on Rh, and can change which is lowest.", "r²SCAN can give a metal moments that are too large, or that the real one lacks, and can choose the wrong order."], "structure": {"cell": {"a": 9.31, "b": 2.873, "c": 9.892, "beta": 101.01}, "sites": [["Rh", "4i", 0.1182, 0, 0.1729], ["Rh", "4i", 0.1187, 0, 0.7007], ["Rh", "4i", 0.3799, 0, 0.5658], ["Pt", "4i", 0.3735, 0, 0.0601], ["B", "4i", 0.2507, 0, 0.3638]], "relaxed_in": "r²SCAN", "starting_structure": "a calculated one from the Alexandria database"}, "values": {"filled_shells": {"Rh 4d": {"electrons_per_atom": 8.2, "centre_eV": -2.94, "lower_mark_eV": -5.8, "upper_mark_eV": -0.6}, "Pt 5d": {"electrons_per_atom": 8.9, "centre_eV": -3.45, "lower_mark_eV": -5.7, "upper_mark_eV": -0.7}, "B 2p": {"electrons_per_atom": 2.3, "centre_eV": -5.1, "lower_mark_eV": -6.7, "upper_mark_eV": -2.4}}, "states_at_the_fermi_level_per_eV_per_atom": 0.9, "mean_states_per_eV_per_atom_in_ranges_from_the_fermi_level": {"−1.5 to 0 eV": 1.11, "−0.3 to 0 eV": 1.04, "0 to 0.3 eV": 0.88, "0 to 1.5 eV": 0.57}, "shares_at_the_fermi_level_percent": {"Rh 4d": 72, "Pt 5d": 21, "B 2p": 2, "the rest": 5}, "states_at_the_fermi_level_per_eV_per_atom_of_its_element": {"Rh 4d": 1.09, "Pt 5d": 0.95, "B 2p": 0.08}}, "ground_state": {"method": "r²SCAN", "program": "our DFT code", "energy_above_hull_meV_per_atom": 79, "magnetic_order": "ferromagnetic"}, "notes_on_the_results": {"notes": ["Within 1.5 eV of the Fermi level the density of states, per eV and atom and averaged over about 0.1 eV, is highest (1.32) at −0.45 eV. Within 1.5 eV of the Fermi level it is lowest (0.28) at the upper end of that range."]}, "run_times": {"this_property": ["Our DFT code, r²SCAN single point with density of states (10 atoms, 676 k-points, 4,032-point k-mesh for the density of states, spin-polarised): 77 s on 16 vCPUs (AMD EPYC)."]}}